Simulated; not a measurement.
{"formula": "Na6Mg(SO4)4", "space_group": "P2_1/c", "property": "lattice thermal conductivity", "of": {"temperature_K": 300}, "method": {"name": "the phonons' Boltzmann equation with three-phonon, four-phonon and isotope scattering, and wave-like tunnelling between branches, on forces from r²SCAN", "program": "The DFT code, phono3py 4.13 and FourPhonon 1.3, with our own scripts for the force constants", "known_error": "In our tests near 300 K, some in PBEsol, crystals that were too anharmonic for this method or had imaginary modes came out at 0.3 to 4 times the measured value."}, "notes": ["An element's sites are numbered in the order in which the structure lists them.", "Wavevectors q are in the reciprocal axes of the conventional cell.", "The remaining notes are on the crystal's structure and ground state.", "The gap in r²SCAN is typically 20 to 30% too narrow, by our tests."], "caution": "Some of these results are doubtful; see the notes after them.", "structure": {"cell": {"a": 9.725, "b": 9.165, "c": 8.131, "beta": 113.27}, "sites": [["Na", "4e", 0.1128, 0.1354, 0.683], ["Na", "4e", 0.3129, 0.5149, 0.9652], ["Na", "4e", 0.4455, 0.6517, 0.5911], ["Mg", "2a", 0, 0, 0], ["S", "4e", 0.1411, 0.6945, 0.2225], ["S", "4e", 0.339, 0.1481, 0.1532], ["O", "4e", 0.0295, 0.685, 0.6554], ["O", "4e", 0.0988, 0.603, 0.3449], ["O", "4e", 0.135, 0.6035, 0.0697], ["O", "4e", 0.1985, 0.0953, 0.1682], ["O", "4e", 0.2918, 0.7429, 0.8159], ["O", "4e", 0.3328, 0.1911, 0.6396], ["O", "4e", 0.355, 0.0839, 0.9964], ["O", "4e", 0.4648, 0.1033, 0.3202]], "relaxed_in": "r²SCAN", "starting_structure": "a measured one from the Crystallography Open Database"}, "values": {"conductivity_W_per_m_K": null}, "ground_state": {"method": "r²SCAN", "program": "dft", "energy_above_hull_meV_per_atom": 0, "magnetic_order": "none"}, "notes_on_the_results": {"notes": ["The conductivity isn't settled, since the calculation gives its phonons a mean width of 8.3% of their frequencies, which is too wide for the method, whose limit is 8%. That width may be the method's error, since the crystal has stiff bonds, with phonons up to 1227 cm⁻¹, and where such bonds swing, as in a molecular ion, this method can overstate four-phonon scattering. Without four-phonon scattering, whose calculated rates are unsure once they are so high, the mean width would be 4.2%. The fitted force constants give no imaginary phonon.", "The solution itself came to 0.86 W/(m K), as a mean over directions. That and the figures below may be far off, and count as no values. In our tests, crystals that were too anharmonic mostly came out at 0.4 to 0.9 times their measured conductivities, but CuI at 4 times. The force constants were fitted to the forces in 70 randomly displaced supercells, with Born charges found by perturbation theory with r²SCAN.", "By direction, the solution came to 0.80 W/(m K) along a, 0.97 along b and 0.78 along c, and its principal values are 0.77, 0.85 and 0.97. The lowest lies 25° from c.", "The heat capacity is 2.32 MJ/(m³ K). In displacements as large as classical thermal motion's, the cubic forces are 14% of the harmonic ones. The strongest bonds set that figure, which says little of a loosely held atom. Over all the modes, most of which carry little heat, the phonons' widths are on average 8.3% of their frequencies, and would be 4.2% without four-phonon scattering. Four-phonon collisions make 33% of the scattering of those that carry the heat.", "Half of the heat is carried by phonons below 44 cm⁻¹, and nine tenths below 180, in a spectrum that reaches 1227 and whose widest gap runs from 645 to 993. Half is carried by free paths of over 5.4 nm, in modes that hold 0.48% of the heat capacity. Half is carried by phonons that are faster than 2.6 km/s, and half by those that live longer than 2.1 ps. These medians follow whichever modes still carry the heat, so more scattering can raise them.", "By frequency, in steps of 50 cm⁻¹ from zero, the shares of the heat are 60, 17, 9, 5, 2 and 1%, with 5% above 300. By branch, counted from the lowest at each wavevector, the first 6 carry 24, 30, 14, 2, 1 and 0%, and the other 156 together 28%.", "These are the 8 modes with the largest shares of the heat on this mesh of 75 wavevectors, each with its number of equivalent wavevectors, its frequency, speed and lifetime, and their joint share: branch 2 at q = (0, 1/5, 0), ×2, 23 cm⁻¹, 3.1 km/s, 8.3 ps, 5.6%; branch 3 at q = (0, 1/5, 0), ×2, 44 cm⁻¹, 5.4 km/s, 2.5 ps, 5.2%; branch 2 at q = (0, 0, 1/5), ×2, 28 cm⁻¹, 3.0 km/s, 5.2 ps, 4.4%; branch 2 at q = (1/3, 0, −1/5), ×2, 33 cm⁻¹, 2.8 km/s, 4.4 ps, 4.1%; branch 3 at q = (0, 0, 1/5), ×2, 43 cm⁻¹, 4.5 km/s, 2.1 ps, 4.0%; branch 1 at q = (0, 1/5, 0), ×2, 20 cm⁻¹, 2.6 km/s, 7.5 ps, 3.7%; branch 2 at q = (1/3, 1/5, −1/5), ×4, 41 cm⁻¹, 2.7 km/s, 2.2 ps, 3.3%; branch 2 at q = (0, 1/5, 1/5), ×4, 34 cm⁻¹, 2.8 km/s, 2.4 ps, 3.0%. The modes nearest Γ also stand for the longer waves that the mesh misses, so their shares, and those of the lowest frequencies, depend on the mesh. The four-phonon rates are sampled at random, so the lifetime and share of a mode that is scattered mostly that way can be far off.", "It would be 24% higher without four-phonon scattering, the same with one isotope of each element, and the same by relaxation times. Tunnelling between modes gives 65% of it, or 0.56 W/(m K), which is left out of the shares of the heat above. Our own correction for the longest sound waves, which phono3py's mesh samples poorly, gives 7% of the conductivity. In grains of 100 nm, whose walls scatter every phonon, it is 0.84 W/(m K), or 98% as much. That includes 0.56 W/(m K) of tunnelling, which was calculated again with the walls' scattering added to the modes' widths. Of the heat in those grains, tunnelling aside, half is carried below 44 cm⁻¹ and nine tenths below 187, and the lowest three branches carry 66%. With tunnelling, the conductivity within such a grain is 0.79 W/(m K) along a, 0.94 along b and 0.76 along c. Tunnelling isn't calculated again for the mean values without four-phonon scattering and with one isotope of each element, but is held at 0.56 W/(m K).", "By the fitted force constants, the lowest optical mode at Γ is 47 cm⁻¹, with 50% of its kinetic energy on O (13% on O7 and 12% on O5), 35% on Na (23% on Na3 and 11% on Na1) and 12% on S; and the lowest mode of the waves that double the cell, at q = (0, 1/2, 0), is 43 cm⁻¹, with 47% of its kinetic energy on O, 30% on Na (19% on Na3) and 20% on S (11% on S2). A mode can be low because its atoms are heavy, so these shares needn't show which atom is held most loosely.", "At 300 K its phonons are strongly damped. Heat then also shifts their frequencies, which is left out, and can change the value by a third or more. The widths and the four-phonon share may be too high, and the conductivity too low, since the crystal has stiff bonds, with phonons up to 1227 cm⁻¹, and where such bonds swing, as in a molecular ion, this method can overstate four-phonon scattering.", "A separate calculation of its harmonic spectrum, by frozen waves, found no imaginary mode at its own wavevectors."]}, "run_times": {"this_property": ["Drawing of randomly displaced supercells: 12 s on 4 vCPUs (AMD EPYC).", "r²SCAN single point, 74 runs: from 8 s (162 atoms, 2 k-points) to 2.3 min (270 atoms, 4 k-points) on 16 vCPUs, summing to 35 min.", "r²SCAN DFPT permittivity and Born charges with their ground state (54 atoms, 16 k-points, further k-points of its own for the field's response): 55 s on 16 vCPUs (Intel Xeon).", "phono3py and FourPhonon, phonon Boltzmann transport with three-phonon scattering and randomly sampled four-phonon processes, after a fit of force constants to given forces (54 atoms, 75 three-phonon q-points): 21 min on 16 vCPUs (AMD EPYC).", "Together these used 15 vCPU-hours."]}}